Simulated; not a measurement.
{"conductor": "Mo (bcc)", "space_group": "Im-3m (229)", "shape": "a free-standing (110) film", "atoms_in_the_bare_cut's_repeat": "Mo5", "cover_on_the_upper_face": "Cl", "nominal_thickness_nm_at_r²SCAN's_lattice": 1.12, "series": ["The (110) films of Mo (bcc), with Cl on the upper face", "Covers on the 1.12 nm (110) film of Mo (bcc)"], "about": "The ballistic conductance counts the channels that are open along the current, with the atoms at rest. It's the most that this perfect periodic structure could pass, with ideal contacts, and isn't a resistivity: a real line conducts far less once it's longer than a mean free path, and roughness can scatter its surface's states most.", "method": "Plane-wave PAW DFT in VASP, in r²SCAN, PBEsol and RPBE, at 450 eV, with the datasets Cl and Mo_pv, about 13 Å of vacuum and no dipole correction. The structure is r²SCAN's, and in PBEsol and RPBE it's scaled evenly to that method's own bulk volume, without being relaxed again. The self-consistent run, which gives the work function, has a Gaussian smearing of 0.06 eV, and k-points that span 60 Å or more. In its fixed potential we took the bands and their slopes at 1341 k-points in r²SCAN, on a mesh that is 3 times as fine near the Fermi level. Our own script then continued each level linearly across its cell of that mesh, found the chemical potential at 300 K, and averaged the number of open channels over the electrons' energies. The bulk's values are calculated likewise, along the same direction. The nominal thickness is that of a layer that holds the conductor's atoms at the bulk's mean volume for an atom. The adsorption energy is over the bare film and half of a molecule of Cl2, at 0 K and with no zero-point energy, so a negative one binds. 1 fΩ m² is 10⁻¹⁵ Ω m², and one quantum is 77.5 µS.", "structure_found_by": "It's a flat cut through the crystal. It keeps r²SCAN's bulk lattice along its plane, in the shortest repeat. PBEsol relaxed all its atoms, both as cut and from a shaken start with no symmetry. The shaken one ended no lower, to within 4 meV, so r²SCAN then relaxed the other. Longer repeats and other packings weren't searched, so it needn't be the lowest form, and a real film might reconstruct or break up. One Cl atom in each 2 of those repeats was then set on the upper face at 6 places in turn, and the whole film was shaken and relaxed in PBEsol. Those ended up to 0.00 eV apart, and r²SCAN relaxed the lowest, in any symmetry that it nearly had and that cost it no energy. Other coverages, other orders and starts beneath the face weren't tried. The cover has one atom in every 2 repeats of the bare film, or 7.1 per nm². It's perfectly ordered, so it changes the bands but scatters nothing. Its atoms lie 3.2 Å apart, in rows that are 4.5 Å apart and run at 55° to [1-1-1] and 0° to [001]. r²SCAN's relaxation has 0.1 eV of smearing, and k-points that span 40 Å or more. With those it also tried a start with parallel moments and one with mixed signs. No moment of 0.1 μB stayed that lowers the cell by 3 meV, so the final runs start with no spin.", "tests": "Our sums gave free electrons' exact conductance within 1% in one, two and three dimensions, but they can miscount at a node or a small gap, usually upwards, unless the mesh there is very fine. Several metals' bulk conductances are within about 1% of those that a second code, our DFT code, gave by another method, and CoSi's and CuAl2's within 3%. A finer mesh moved most tested bulks' by at most about 1%. In seven films, of Cu, Ru, Mo, NiAl, MoP, CoSi and NbAs, a cutoff of 600 eV, 5 Å more vacuum, denser k-points or a finer mesh for the bands moved r²SCAN's conductance by at most 1.1%, its excess energy by 0.4% and its work function by 0.03 eV (0.7%). ", "lab_check": "The conductance hasn't been checked against measurements. The work functions missed our check, on 24 clean faces of ten elements, in films of 1.5 nm or more, against Derry, Kern and Worth's recommended values (as arXiv:1902.07811 quotes them). On average r²SCAN's were 0.28 eV (5.9%) off, PBEsol's 0.20 eV (4.2%) and RPBE's 0.41 eV (8.7%), mostly too low, where our mark was 5%. Their changes between faces were 38 to 43% off, against a mark of 35%, though about 89% had the right sign.", "results": {"r²SCAN": {"ballistic_conductance_along": {"[1-1-1]": {"in_quanta_of_2e2_over_h_per_nm_of_width": 14.0, "per_area_of_the_cross_section_per_fOhm_m2": 0.975, "the_bulk's_per_fOhm_m2": 1.2, "over_the_bulk's": 0.81, "over_the_bare_film's": 0.737, "quanta_with_the_chemical_potential_shifted_by_eV": {"-0.2": 14.9, "-0.1": 14.2, "+0.1": 14.5, "+0.2": 16.8}, "conductivity_over_the_bulk's_if_all_states_had_one_lifetime": 0.58}, "[001]": {"in_quanta_of_2e2_over_h_per_nm_of_width": 12.7, "per_area_of_the_cross_section_per_fOhm_m2": 0.879, "the_bulk's_per_fOhm_m2": 1.23, "over_the_bulk's": 0.714, "over_the_bare_film's": 0.649, "quanta_with_the_chemical_potential_shifted_by_eV": {"-0.2": 14.5, "-0.1": 13.2, "+0.1": 13.3, "+0.2": 15.2}, "conductivity_over_the_bulk's_if_all_states_had_one_lifetime": 0.54}}, "density_of_states_at_the_chemical_potential_per_eV_and_atom_of_the_conductor": 0.601, "the_bulk's_density_of_states": 0.543, "mean_of_the_two_faces'_work_functions_eV": 4.56, "adsorption_energy_eV_per_atom": -2.86}, "PBEsol": {"lengths_scaled_by": 0.992, "ballistic_conductance_along": {"[1-1-1]": {"in_quanta_of_2e2_over_h_per_nm_of_width": 14.9, "per_area_of_the_cross_section_per_fOhm_m2": 1.04, "the_bulk's_per_fOhm_m2": 1.29, "over_the_bulk's": 0.806, "over_the_bare_film's": 0.734, "quanta_with_the_chemical_potential_shifted_by_eV": {"-0.2": 15.8, "-0.1": 15.1, "+0.1": 15.8, "+0.2": 18.0}, "conductivity_over_the_bulk's_if_all_states_had_one_lifetime": 0.551}, "[001]": {"in_quanta_of_2e2_over_h_per_nm_of_width": 13.5, "per_area_of_the_cross_section_per_fOhm_m2": 0.946, "the_bulk's_per_fOhm_m2": 1.31, "over_the_bulk's": 0.721, "over_the_bare_film's": 0.663, "quanta_with_the_chemical_potential_shifted_by_eV": {"-0.2": 15.1, "-0.1": 14.0, "+0.1": 14.5, "+0.2": 15.9}, "conductivity_over_the_bulk's_if_all_states_had_one_lifetime": 0.529}}, "density_of_states_at_the_chemical_potential_per_eV_and_atom_of_the_conductor": 0.682, "the_bulk's_density_of_states": 0.584, "mean_of_the_two_faces'_work_functions_eV": 4.57, "adsorption_energy_eV_per_atom": -2.78}, "RPBE": {"lengths_scaled_by": 1.0062, "ballistic_conductance_along": {"[1-1-1]": {"in_quanta_of_2e2_over_h_per_nm_of_width": 14.3, "per_area_of_the_cross_section_per_fOhm_m2": 0.986, "the_bulk's_per_fOhm_m2": 1.22, "over_the_bulk's": 0.807, "over_the_bare_film's": 0.734, "quanta_with_the_chemical_potential_shifted_by_eV": {"-0.2": 15.2, "-0.1": 14.5, "+0.1": 15.3, "+0.2": 17.6}, "conductivity_over_the_bulk's_if_all_states_had_one_lifetime": 0.563}, "[001]": {"in_quanta_of_2e2_over_h_per_nm_of_width": 13.0, "per_area_of_the_cross_section_per_fOhm_m2": 0.897, "the_bulk's_per_fOhm_m2": 1.25, "over_the_bulk's": 0.72, "over_the_bare_film's": 0.66, "quanta_with_the_chemical_potential_shifted_by_eV": {"-0.2": 14.6, "-0.1": 13.5, "+0.1": 13.9, "+0.2": 15.5}, "conductivity_over_the_bulk's_if_all_states_had_one_lifetime": 0.535}}, "density_of_states_at_the_chemical_potential_per_eV_and_atom_of_the_conductor": 0.687, "the_bulk's_density_of_states": 0.602, "mean_of_the_two_faces'_work_functions_eV": 4.4, "adsorption_energy_eV_per_atom": -2.31}}, "agreement_on_the_conductance_per_area": {"[1-1-1]": {"range_across_methods_as_percent_of_their_mean": 7, "it_is": "below the bulk's in every method"}, "[001]": {"range_across_methods_as_percent_of_their_mean": 7, "it_is": "below the bulk's in every method"}}, "inside_the_film": {"about": "In r²SCAN. The shares of the conductance along [1-1-1] weigh each state by its projections on the atoms' spheres, which favour d orbitals.", "layers": 5, "spacings_of_the_top_layers_in_the_bulk_and_here_A": [[2.23, 2.163], [2.23, 2.245], [2.23, 2.244]], "the_cover": {"atoms_per_nm2": 7.1, "height_over_the_conductor's_highest_atom_A": 1.87, "bonds_within_1.25_times_its_shortest_A": {"Mo": [2.47, 2.61, 2.61]}, "percent_of_the_conductance": 1.2}, "percent_of_the_conductance_by_layer_from_the_top": [["Mo2", 23.7], ["Mo2", 13.7], ["Mo2", 16.0], ["Mo2", 14.7], ["Mo2", 30.7]]}, "structure_in_r²SCAN": {"repeat_A": [[1.821, 2.5753, 0.0], [-3.642, 2.5753, 0.0]], "currents'_directions": {"[1-1-1]": [1.0, 0.0, 0.0], "[001]": [0.577, 0.816, 0.0]}, "atoms_A": [["Mo", -0.05, 0.044, 7.6], ["Mo", 0.853, 1.336, 9.699], ["Mo", -0.051, 0.044, 11.957], ["Mo", 0.869, 1.325, 14.18], ["Mo", 0.046, -0.025, 16.41], ["Mo", -0.968, 2.624, 7.566], ["Mo", -0.053, 3.909, 9.711], ["Mo", -0.964, 2.621, 11.941], ["Mo", -0.037, 3.897, 14.207], ["Mo", -1.002, 2.648, 16.304], ["Cl", 0.209, 1.792, 18.282]]}, "notes_on_the_results": {"doubts": ["Cl atoms this close in their rows probably repel one another, so they bind more weakly than in a sparser cover, and their overlap may be much of the change in conductance."]}, "run_times": ["r²SCAN relaxation of a bulk crystal, in VASP, 2 runs (1 atoms): 13 to 24 s each on 16 vCPUs (AMD EPYC).", "r²SCAN bands of a bulk crystal, in VASP (1 atoms): 185 s on 16 vCPUs (AMD EPYC).", "PBEsol relaxation of a bulk crystal, in VASP, 2 runs (1 atoms): 6 to 12 s each on 16 vCPUs (AMD EPYC).", "PBEsol bands of a bulk crystal, in VASP (1 atoms): 104 s on 16 vCPUs (AMD EPYC).", "RPBE relaxation of a bulk crystal, in VASP, 2 runs (1 atoms): 9 to 10 s each on 16 vCPUs (AMD EPYC).", "RPBE bands of a bulk crystal, in VASP (1 atoms): 79 s on 16 vCPUs (AMD EPYC).", "PBEsol relaxation of a film, in VASP, 9 runs (5 to 11 atoms): 83 to 1,328 s each on 16 vCPUs (AMD EPYC, Intel Xeon).", "r²SCAN relaxation of a film, in VASP, 2 runs (5 to 11 atoms): 248 to 827 s each on 16 vCPUs (AMD EPYC).", "r²SCAN single point of a film, in VASP, 5 runs (5 to 11 atoms): 109 to 1,038 s each on 16 vCPUs (AMD EPYC, Intel Xeon).", "r²SCAN bands of a film, in VASP, 2 runs (5 to 11 atoms): 3,107 to 11,712 s each on 16 vCPUs (AMD EPYC, Intel Xeon).", "r²SCAN single point of a bulk crystal, in VASP (1 atoms): 61 s on 16 vCPUs (AMD EPYC).", "PBEsol bands of a film, in VASP, 2 runs (5 to 11 atoms): 1,406 to 4,497 s each on 16 vCPUs (AMD EPYC).", "PBEsol single point of a bulk crystal, in VASP (1 atoms): 27 s on 16 vCPUs (AMD EPYC).", "RPBE bands of a film, in VASP, 2 runs (5 to 11 atoms): 1,690 to 3,339 s each on 16 vCPUs (AMD EPYC).", "RPBE single point of a bulk crystal, in VASP (1 atoms): 32 s on 16 vCPUs (AMD EPYC).", "PBEsol relaxation of a film, in VASP, which ended unfinished (11 atoms): 1,726 s on 16 vCPUs (AMD EPYC).", "r²SCAN relaxation of a molecule, in VASP, 2 runs (2 atoms): 20 to 36 s each on 16 vCPUs (Intel Xeon).", "r²SCAN single point of a molecule, in VASP (2 atoms): 18 s on 16 vCPUs (AMD EPYC).", "PBEsol single point of a film, in VASP (5 atoms): 102 s on 16 vCPUs (AMD EPYC).", "PBEsol relaxation of a molecule, in VASP, 2 runs (2 atoms): 10 to 11 s each on 16 vCPUs (Intel Xeon).", "PBEsol single point of a molecule, in VASP (2 atoms): 6 s on 16 vCPUs (Intel Xeon).", "RPBE single point of a film, in VASP (5 atoms): 63 s on 16 vCPUs (AMD EPYC).", "RPBE relaxation of a molecule, in VASP, 2 runs (2 atoms): 8 to 14 s each on 16 vCPUs (AMD EPYC).", "RPBE single point of a molecule, in VASP (2 atoms): 9 s on 16 vCPUs (AMD EPYC)."]}